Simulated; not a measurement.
{"formula": "Nb4VS8", "space_group": "P6_3/mmc", "property": "Raman spectrum", "method": {"name": "harmonic modes at Γ, from force constants by displacements in r²SCAN", "program": "The DFT code, with our own scripts for the modes and their symmetries", "known_error": "In our tests on 8 metals, half of 23 measured Raman lines were met within 2.1%, but three were 13 to 15% off."}, "notes": ["Only a few kinds of bond are examined in naming a mode's motion, so it may also stretch others.", "The lines' areas aren't calculated.", "The magnetic order has less symmetry than the atoms, and the modes are averaged over its domains, so any splitting that it causes is left out.", "Scattering by magnons is left out.", "The k-points can move a metal's low modes far: in our tests a denser mesh raised one by half in one metal, and made a large imaginary one real in another.", "The remaining notes are on the crystal's structure and ground state.", "Without a U, r²SCAN can turn an insulating sulfide or selenide with moments into a metal, as r²SCAN did GaV₄S₈ in our tests, though most such metals had no gap in HSE06 either.", "r²SCAN can give a metal moments that are too large, or that the real one lacks, and can choose the wrong order."], "caution": "Some of these results are doubtful; see the notes after them.", "values": {"lines_allowed_by_symmetry": 16, "strongest_line_cm-1": null, "strongest_line_percent_of_area": null, "strongest_line_efficiency_1e-9_per_cm_per_sr": null, "total_efficiency_1e-9_per_cm_per_sr": null, "lines": [{"frequency_cm-1": 63, "symmetry": "E2g", "kinetic_energy_and_motion": "Nb 63%, S 37%"}, {"frequency_cm-1": 150, "symmetry": "E2g", "kinetic_energy_and_motion": "Nb 62%, S 38%"}, {"frequency_cm-1": 169, "symmetry": "E1g", "kinetic_energy_and_motion": "Nb 70%, S 30%"}, {"frequency_cm-1": 174, "symmetry": "E2g", "kinetic_energy_and_motion": "Nb 88%"}, {"frequency_cm-1": 196, "symmetry": "A1g", "kinetic_energy_and_motion": "Nb 84%, S 16%"}, {"frequency_cm-1": 260, "symmetry": "E1g", "kinetic_energy_and_motion": "S 99%"}, {"frequency_cm-1": 296, "symmetry": "E1g", "kinetic_energy_and_motion": "S 95%; stretches Nb–S"}, {"frequency_cm-1": 320, "symmetry": "E1g", "kinetic_energy_and_motion": "S 100%"}, {"frequency_cm-1": 326, "symmetry": "E2g", "kinetic_energy_and_motion": "S 65%, Nb 35%; stretches Nb–S"}, {"frequency_cm-1": 333, "symmetry": "E2g", "kinetic_energy_and_motion": "S 95%; stretches Nb–S"}, {"frequency_cm-1": 348, "symmetry": "E1g", "kinetic_energy_and_motion": "S 76%, Nb 24%; stretches Nb–S"}, {"frequency_cm-1": 350, "symmetry": "A1g", "kinetic_energy_and_motion": "S 99%"}, {"frequency_cm-1": 358, "symmetry": "E2g", "kinetic_energy_and_motion": "S 67%, Nb 33%; stretches Nb–S"}, {"frequency_cm-1": 375, "symmetry": "A1g", "kinetic_energy_and_motion": "S 88%; stretches Nb–S"}, {"frequency_cm-1": 376, "symmetry": "E2g", "kinetic_energy_and_motion": "S 86%; stretches Nb–S"}, {"frequency_cm-1": 389, "symmetry": "A1g", "kinetic_energy_and_motion": "S 96%; stretches Nb–S"}], "optical_modes_by_where_symmetry_allows_them": {"Raman": "4A1g + 5E1g + 7E2g", "infrared": "5A2u + 7E1u", "neither Raman nor infrared": "A1u + 2A2g + 5B1g + 2B1u + B2g + 5B2u + 6E2u"}}, "structure": {"cell": {"a": 6.685, "c": 12.232}, "sites": [["Nb", "2b", 0, 0, 0.25], ["Nb", "6h", 0.4947, 0.9894, 0.25], ["V", "2a", 0, 0, 0], ["S", "4f", "1/3", "2/3", 0.1208], ["S", "12k", 0.1661, 0.3322, 0.6224]], "relaxed_in": "r²SCAN", "starting_structure": "a calculated one from the Materials Project"}, "ground_state": {"method": "r²SCAN", "program": "dft", "energy_above_hull_meV_per_atom": 0, "magnetic_order": "ferromagnetic", "kind_of_order_is_decided_in_this_method": false}, "notes_on_the_results": {"notes": ["In r²SCAN the crystal has no gap, so any laser would be in resonance.", "A separate calculation of its harmonic spectrum, by frozen waves, found no imaginary mode at its own wavevectors.", "The remaining notes are on the crystal's structure and ground state.", "The magnetic order is undecided, since the lowest states are too close to rank with confidence."]}, "run_times": {"this_property": ["r²SCAN finite-difference Γ-point phonons with their ground state (26 atoms, 180 k-points, spin-polarised): 52 min on 16 vCPUs (AMD EPYC)."]}}